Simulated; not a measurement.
{"formula": "EuIr4In2Ge4", "space_group": "I-42m", "property": "Mössbauer parameters", "of": {"nucleus": "151Eu"}, "method": {"name": "r²SCAN", "program": "dft", "known_error": "In our tests its isomer shifts missed 26 measured ones by 1.3 mm/s on average, of a range of 14."}, "notes": ["The parameters are for atoms at rest. Velocities are for the γ ray of 21.54 keV. The coupling is eQVzz, for the ground level's tabulated quadrupole moment Q of +903 mb (Stone, IAEA, INDC(NDS)-0833, 2021).", "The isomer shift is against EuF₃, from the density at the nucleus by a straight line that is fitted to the measured shifts of 26 sites. It spreads the shifts of Eu(II) about half as widely again as they are measured. For Eu(III) it has held only in oxides and a fluoride. Beside Cl and Br, r²SCAN left that ion partly divalent, and its shift 4 mm/s too low. We haven't compared this nucleus's calculated couplings with measured ones.", "Spin–orbit coupling is left out, which can move the gradients at and beside Eu, Ir and In. In our tests it moved some heavy elements' by next to nothing, and Bi's in Bi₂Se₃ by over half.", "The gradients are those of the magnetic state, whose order, uneven filling of the orbitals or slight distortion can give a site a gradient or an asymmetry that the structure's symmetry forbids.", "The remaining notes are on the crystal's structure and ground state.", "r²SCAN puts Eu's filled 4f levels too high, which narrows the gap of a compound of divalent Eu or closes it, and its volume can be 5% too small.", "In an intermetallic compound, boride, carbide or silicide of a transition metal, the gap in r²SCAN can be too wide as well as too narrow.", "r²SCAN can choose the wrong magnetic order, or give one to a crystal that really has none."], "values": {"sites": {"Eu": {"isomer_shift_mm_per_s": -10.6, "quadrupole_coupling_mm_per_s": 6.45, "Vzz_1e21_V_per_m2": 5.13, "asymmetry": 0, "Vzz_axis": "along c"}}}, "structure": {"cell": {"a": 6.941, "c": 8.714}, "sites": [["Eu", "2a", 0, 0, 0], ["Ir", "8i", 0.1592, 0.1592, 0.3978], ["In", "4c", 0, 0.5, 0], ["Ge", "8i", 0.1817, 0.1817, 0.694]], "relaxed_in": "r²SCAN", "starting_structure": "a calculated one from the Materials Project"}, "ground_state": {"method": "r²SCAN", "program": "dft", "energy_above_hull_meV_per_atom": 0, "magnetic_order": "antiferromagnetic"}, "notes_on_the_results": {"notes": ["No hyperfine field is given, since in our tests at Eu and Gd its contact part was 3 to 8 times the whole measured field."]}, "run_times": {"this_property": ["r²SCAN single point with electric field gradients, 2 runs (22 atoms, spin-polarised): 59 s (200 k-points) and 85 s (490 k-points) on 16 vCPUs (AMD EPYC)."]}}